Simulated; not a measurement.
{"molecule": "C2HF5", "what": "The cross section and rate for the ionisation of pentafluoroethane by electrons, with its polarisability, in the gas", "formula": "C2HF5", "smiles": "FC(F)C(F)(F)F", "about": "Each species is calculated as one molecule in vacuum, in its lowest form found. Molecules are chosen to fill series, and some have never been made.", "series": ["The ions of fluoroethanes, in the gas", "The ions of the pentafluoroethyl compounds C2F5X, in the gas"], "method": {"structure": "The lowest form found of the neutral, a singlet, from starts that the learned potential OrbMol-v2 proposed. It was relaxed in ωB97X-D3(BJ), in PySCF.", "cross_section": "The binary-encounter-Bethe (BEB) model of Kim and Rudd (Phys. Rev. A 50, 3954), a formula with no fitted constant, on the binding and kinetic energies of Hartree–Fock orbitals from PySCF 2.15.1. Those are in def2-TZVP. The level with the largest share (99%) of the orbital that ωB97X-D3(BJ)'s ion lacks is moved to ωB97M-V's vertical ionisation energy, as is any that lies above that, and the others keep Hartree–Fock's energies, which are often too deep. The rates depend strongly on those levels, so they're rougher than the peak. It's the total over all the ions that a collision gives, but leaves out excitation followed by autoionisation. Orbitals of like energies are listed together.", "on_G₀W₀'s_levels": "The same sum, on ωB97X-D3(BJ)'s orbitals in that basis, with their binding energies from PySCF's G₀W₀ (density-fitted, by analytic continuation), and with no level moved. Each estimates a band of the photoelectron spectrum, without spin–orbit coupling, though beyond about 20 eV a real band often breaks up into satellites. Levels that DFT puts deeper than 40 eV only keep DFT's energies, and are marked so. A level's make-up is Löwdin's, in the free atoms' orbitals.", "dipole_and_polarisability": "ωB97M-V without its VV10 term, in PySCF, with all electrons in x2c-TZVPPall and diffuse functions. The polarisability is the electronic part alone, from the dipole in small static fields."}, "checks_against_measurements": ["On 13 measured peak cross sections of main-group molecules (etchants, CO2 and halides of Si, Ga, Ge and Sn), BEB on Hartree–Fock's levels is off by a mean of 1.54 Å² (20.6%), and it misses the limits that were set beforehand (20% in values, 50% in their differences, and 85% of those with the right sign). Its mean signed error is -9.8%, and its largest is 3.71 Å². Its differences between related molecules are 38% off, and 10 of the 11 that are clearly not zero have the right sign. On those 13, BEB on G₀W₀'s levels is off by 22.7%, and misses the limits too. On 7 more (alcohols, oxides of nitrogen and C2H2), which are too few to judge, the two are off by 12.5% and 20.6%, or 16.1% and 19.5% with a rough value for SiMe4.", "The rates, and the cross sections away from the peak, aren't checked.", "On 240 measured photoelectron bands up to 20 eV, of 50 small closed-shell molecules with no metal (matched in order), G₀W₀ is off by a mean of 0.24 eV (1.6%) and at most 1.0 eV, which passes the limit of 3% that was set beforehand. On 58 measured first bands of closed shells, many with heavy atoms, G₀W₀ is off by a mean of 0.15 eV (1.3%) and at most 0.5 eV, which passes the limit of 3% that was set beforehand. Radicals' aren't checked.", "On 16 measured polarisabilities (of hydrides, halides, three metallocenes and OsO4), ωB97M-V is off by a mean of 0.31 Å³ (3.6%), which passes the limit of 6% that was set beforehand, as do its trends. Its mean signed error is -2.2%, and its largest is 0.93 Å³. Its differences between related molecules are 11% off, and 23 of the 23 that are clearly not zero have the right sign."], "doubts": ["Some of these results are doubtful; see the notes after them."], "vertical_ionisation_energy_eV": {"ωB97M-V": 13.32, "PBE0-D3(BJ)": 13.1, "r²SCAN-D4": 12.65, "B2GP-PLYP-D3(BJ)": 13.48, "CCSD(T)": 13.73}, "Hartree–Fock_orbitals_[binding_eV,kinetic_eV,electrons]": [[15.3, 71.3, 2, "moved to the ionisation energy"], [17.5, 75.7, 2], [18.2, 94.0, 4], [18.7, 91.4, 4], [19.2, 87.6, 2], [19.9, 85.1, 6], [21.6, 78.5, 2], [22.0, 66.5, 2], [23.3, 74.0, 4], [23.6, 63.0, 2], [26.0, 76.6, 2], [29.4, 64.9, 2], [45.0, 105.1, 6], [46.2, 95.9, 2], [47.8, 90.4, 2], [312.8, 436.3, 4], [717.2, 1013.4, 10]], "BEB_cross_section_Å²": {"15 eV": 0.0672, "20 eV": 0.428, "30 eV": 2.52, "50 eV": 5.39, "70 eV": 6.77, "100 eV": 7.55, "200 eV": 7.21, "500 eV": 4.9, "1000 eV": 3.16}, "its_peak": {"eV": 125, "Å²": 7.67}, "BEB_rate_coefficient_for_Maxwellian_electrons_m³_per_s": {"kT = 2 eV": {"value": 1.1e-17, "with_the_methods'_highest_and_lowest_ionisation_energies": [9.4e-18, 1.5e-17]}, "kT = 3 eV": {"value": 1.9e-16, "with_the_methods'_highest_and_lowest_ionisation_energies": [1.7e-16, 2.3e-16]}, "kT = 5 eV": {"value": 2.5e-15, "with_the_methods'_highest_and_lowest_ionisation_energies": [2.4e-15, 2.7e-15]}, "kT = 10 eV": {"value": 2.5e-14, "with_the_methods'_highest_and_lowest_ionisation_energies": [2.4e-14, 2.5e-14]}}, "on_G₀W₀'s_levels": {"G₀W₀_levels_[binding_eV,kinetic_eV,electrons,make-up]": [[13.8, 77.2, 2, "64% F 2p, 20% C 2p"], [15.8, 80.9, 2, "80% F 2p"], [15.9, 95.9, 4, "100% F 2p"], [16.5, 92.1, 4, "99% F 2p"], [16.9, 88.5, 2, "99% F 2p"], [17.6, 85.2, 6, "97% F 2p"], [19.8, 81.0, 2, "79% F 2p"], [19.9, 63.9, 2, "60% F 2p, 26% C 2p"], [21.2, 74.5, 4, "70% F 2p"], [21.4, 62.1, 2, "55% F 2p, 32% C 2p"], [23.5, 79.7, 2, "57% F 2p"], [26.2, 66.9, 2, "30% C 2s, 24% F 2p"], [39.0, 105.5, 6, "82% F 2s"], [40.3, 88.5, 2, "67% F 2s, 23% C 2s", "DFT's"], [40.4, 94.8, 2, "72% F 2s"], [286.1, 435.8, 4, "100% C 1s", "DFT's"], [675.2, 1012.8, 10, "100% F 1s", "DFT's"]], "BEB_cross_section_Å²": {"15 eV": 0.0399, "20 eV": 0.853, "30 eV": 3.51, "50 eV": 6.74, "70 eV": 8.2, "100 eV": 8.95, "200 eV": 8.37, "500 eV": 5.61, "1000 eV": 3.59}, "its_peak": {"eV": 118, "Å²": 9.03}, "BEB_rate_coefficient_for_Maxwellian_electrons_m³_per_s": {"kT = 2 eV": 1.6e-17, "kT = 3 eV": 2.9e-16, "kT = 5 eV": 3.8e-15, "kT = 10 eV": 3.3e-14}, "agreement": "Its first level, at 13.84 eV, is 4% above ωB97M-V's vertical ionisation energy. Its peak is 18% above that on Hartree–Fock's levels, and its rate at kT = 3 eV is 54% above theirs."}, "in_ωB97M-V": {"dipole_moment_D": 1.54, "mean_polarisability_Å³": 4.74}, "atoms_in_ωB97X-D3(BJ)_Å": "F 0.000 0.000 0.000; C 0.299 1.187 0.568; F -0.080 2.178 -0.266; C 1.821 1.268 0.780; F 2.134 2.443 1.338; F 2.211 0.291 1.607; F 2.482 1.148 -0.369; H -0.232 1.284 1.520", "notes_on_the_results": {"doubts": ["ωB97M-V is 0.41 eV from CCSD(T) for the vertical ionisation energy, so the main value is unsure."]}, "run_times": ["ωB97X-D3(BJ) relaxations of a neutral species, with its vibrations, and its single points in four functionals and with spin–orbit coupling, and its ions at that structure, its Hartree–Fock orbitals and its dipole in small fields, in PySCF (8 atoms): 524 s on 4 vCPUs (AMD EPYC).", "ωB97X-D3(BJ) single points of a neutral and its cation, with the neutral's Hartree–Fock orbitals and G0W0 levels, in PySCF (8 atoms): 39 s on 4 vCPUs (AMD EPYC)."]}